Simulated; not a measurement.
{"formula": "Tb2ReC2", "space_group": "Pnma", "property": "Bader charges", "method": {"name": "r²SCAN, with Bader's analysis of the density", "program": "our DFT code", "known_error": "In our tests on ten compounds of lanthanides with 4f in the core, our DFT code's charge on the lanthanide was 0.03 to 0.08 e higher than VASP's, and no other element's differed by more."}, "notes": ["Sites are numbered by element in the order of the structure's list, and are given only where an element's atoms differ by 0.05 e or more.", "A Bader charge is not an oxidation state: in a salt it's usually smaller, and in an alloy it also counts how the atoms share the space.", "Our own script averages the atoms' charges, and gives any maximum of the density on a bond between two like atoms of a non-metal or metalloid to those atoms.", "Electrons between the atoms, as in an electride, count as an atom's unless the density has a maximum there.", "The values leave out spin–orbit coupling.", "The remaining notes are on the crystal's structure and ground state.", "Tb is calculated as trivalent, with its 4f electrons held in the core, so their moment and levels are left out. Its PAW file is pslibrary's, regenerated with an added f projector that was set by agreement with VASP.", "The ground state's values with spin–orbit coupling are our DFT code's without it, plus the changes that VASP finds in r²SCAN, since our DFT code can't add it with our PAW files that hold 4f electrons in the core."], "values": {"mean_charges_e": {"Tb": 1.6, "Re": 0.11, "C": -1.66}, "charges_of_unlike_sites_e": {"Tb1": 1.55, "Tb2": 1.66, "C1": -1.74, "C2": -1.58}, "mean_basin_volumes_Å3": {"Tb": 16.5, "Re": 22.0, "C": 14.3}}, "structure": {"cell": {"a": 6.572, "b": 5.142, "c": 9.898}, "sites": [["Tb", "4c", 0.0314, 0.25, 0.2152], ["Tb", "4c", 0.1816, 0.25, 0.5551], ["Re", "4c", 0.2231, 0.25, 0.8638], ["C", "4c", 0.3194, 0.25, 0.0457], ["C", "4c", 0.4564, 0.25, 0.7411]], "relaxed_in": "r²SCAN", "starting_structure": "a calculated one from the Materials Project"}, "ground_state": {"method": "r²SCAN", "program": "our DFT code", "energy_above_hull_meV_per_atom": 0, "magnetic_order_without_4f_moments": "none"}, "run_times": {"this_property": ["Our DFT code, r²SCAN single point with Bader charges (20 atoms, 280 k-points): 20 s on 16 vCPUs (AMD EPYC)."]}}